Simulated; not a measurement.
{"formula": "Cu3B7O13Cl", "space_group": "F-43c", "property": "band gap", "method": {"name": "HSE06, without phonons or spin–orbit coupling", "program": "dft", "known_error": "In our tests on nine magnetic oxides of copper, HSE06's gap was always wider than the measured one, by 1.4 eV on average."}, "notes": ["Excitations within a partly filled d shell can absorb light far below this gap.", "The remaining notes are on the crystal's structure and ground state.", "r²SCAN can choose the wrong magnetic order, or give one to a crystal that really has none."], "structure": {"cell": {"a": 11.924}, "sites": [["Cu", "24c", 0, 0.25, 0.25], ["B", "24d", 0.25, 0, 0], ["B", "32e", 0.0812, 0.0812, 0.0812], ["O", "8a", 0, 0, 0], ["O", "96h", 0.0172, 0.0995, 0.1804], ["Cl", "8b", 0.25, 0.25, 0.25]], "relaxed_in": "r²SCAN", "starting_structure": "a calculated one from the Materials Cloud three-dimensional crystals database, as copied in the data set Massive Atomic Diversity"}, "values": {"band_gap_eV": 3.55, "gap_type": "indirect, but nearly direct", "valence_top_at": "Γ", "conduction_bottom_at": "X", "least_direct_gap_eV": 3.57, "least_direct_gap_at": "Γ", "sizes_of_the_largest_moments_within_atomic_spheres_μB": {"Cu": 0.8}}, "ground_state": {"method": "r²SCAN", "program": "dft", "energy_above_hull_meV_per_atom": 0, "band_gap_eV": 1.22, "magnetic_order": "antiferromagnetic"}, "run_times": {"this_property": ["HSE06 single point with band energies (48 atoms, 16 k-points, bands at 2 k-points, spin-polarised): 91 s on 16 vCPUs (AMD EPYC)."]}}